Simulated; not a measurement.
{"formula": "KInSe2", "space_group": "C2/c", "property": "relaxed structure and ground state", "method": {"name": "PBEsol", "program": "VASP 6.6.1", "in_general": "The crystal is relaxed with density functional theory in VASP, a plane-wave PAW code, using PBEsol, a GGA functional, with spin. DFT starts from a learned potential's guess (PET-MAD or PET-OMat) where that lies near the starting structure, and from the starting structure too where the guess goes far. A few collinear magnetic orders are tried wherever a moment survives, and the relaxation keeps the starting symmetry unless such an order lowers it. All this is at 0 K, for perfectly ordered crystals, without zero-point energy, spin–orbit coupling, a Hubbard U or long-range dispersion forces. VASP gives the energies, forces and stresses, and our own optimiser moves the atoms and the cell, with the stress corrected for the finite cutoff."}, "structure": {"cell": {"a": 11.431, "b": 11.443, "c": 15.645, "beta": 100.49}, "sites": [["K", "8f", 0.0324, 0.1855, 0.3869], ["K", "8f", 0.2174, 0.4381, 0.1209], ["In", "8f", 0.1009, 0.1879, 0.6559], ["In", "8f", 0.148, 0.437, 0.843], ["Se", "4e", 0, 0.4215, 0.25], ["Se", "4e", 0, 0.9525, 0.25], ["Se", "8f", 0.0494, 0.3137, 0.9476], ["Se", "8f", 0.1991, 0.06, 0.5525], ["Se", "8f", 0.2345, 0.1878, 0.2506]], "relaxed_in": "PBEsol", "starting_structure": "a measured one from the Crystallography Open Database", "before_relaxation": {"space_group": "C2/c", "cell": {"a": 11.414, "b": 11.41, "c": 15.586, "beta": 100.6}, "sites": [["K", "8f", 0.0329, 0.1867, 0.3866], ["K", "8f", 0.2174, 0.4385, 0.1175], ["In", "8f", 0.1005, 0.1884, 0.656], ["In", "8f", 0.1477, 0.4368, 0.8438], ["Se", "4e", 0, 0.425, 0.25], ["Se", "4e", 0, 0.9499, 0.25], ["Se", "8f", 0.0493, 0.3126, 0.9466], ["Se", "8f", 0.2007, 0.0619, 0.5547], ["Se", "8f", 0.2372, 0.1881, 0.2497]]}}, "values": {"volume_Å3_per_atom": 31.44, "density_g_per_cm3": 4.12, "formation_energy_eV_per_atom": -0.881, "band_gap_eV": 1.52, "least_direct_gap_eV": 1.52, "magnetic_order": "none"}, "measured": ["Measured at an unlisted temperature: a = 11.414 Å, b = 11.410 Å, c = 15.586 Å and β = 100.60° (Hua Hsueh Hsueh Pao 58, 1005, 2000; COD 1526917). The relaxed volume is 0.8% larger. In the measured cell, the relaxed fractional coordinates put every atom within 0.06 Å of its measured place."], "notes_on_the_results": {"notes": ["Relaxed KInSe₂: space group C2/c, 32 atoms in the primitive cell, 31.44 Å³ per atom, 4.12 g/cm³", "Neighbours: K1 has 7 Se (6 at 3.26 to 3.42 and 1 at 4.09 Å) and 2 K at 4.04 and 4.05 Å [1 more Se at 4.21 Å]. K2 has 6 Se at 3.34 to 3.50 Å [distorted KSe₆ trigonal prism; 2 more Se at 4.16 to 4.19 Å]. In1 and In2 have 4 Se at 2.57 to 2.59 Å [InSe₄ tetrahedron, angles 103 to 113°]. Se1, Se2 and Se5 have 2 In at 2.59 Å (103° apart) and 4 K at 3.40 to 3.50 Å. Se3 has 2 In at 2.57 Å (103° apart) and 2 K at 3.26 and 3.34 Å. Se4 has 2 In at 2.58 Å (104° apart) and 3 K (1 at 3.26, 1 at 3.34 and 1 at 4.09 Å). The shortest K–In distance is 3.97 Å.", "Formation energy: −0.881 eV per atom, from bcc K (space group Im-3m), tetragonal In (space group I4/mmm) and trigonal Se (space group P3_121).", "Magnetism: no moments survive from a start with parallel spins.", "Band gap (PBEsol): 1.52 eV, direct, at Γ. The valence bands are as high at a point near k = (0.17, 0.17, 0.04), to within 0.01 eV. Here k is in the reciprocal axes of the conventional cell."]}, "run_times": {"this_calculation": ["The learned potential PET-MAD, first guess at the structure, which DFT may not use (32 atoms): 15 s on 4 vCPUs (AMD EPYC).", "VASP, PBEsol single point, 2 runs (32 atoms): 1.9 min (9 k-points, spin-polarised, light settings) and 6.3 min (24 k-points) on 32 vCPUs.", "The learned potential PET-OMat, finite-difference Hessian to precondition DFT's relaxation (32 atoms): 13 s on 4 vCPUs (AMD EPYC).", "VASP, PBEsol relaxation (32 atoms, 9 k-points, 3 steps): 4.9 min on 32 vCPUs (AMD EPYC).", "VASP, PBEsol single point with band energies (32 atoms, 12 k-points, bands at 71 k-points): 39 min on 32 vCPUs (Intel Xeon).", "Together these used 28 vCPU-hours."]}}